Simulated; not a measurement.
{"formula": "Cu5AgZn2", "space_group": "Amm2", "property": "relaxed structure and formation energy", "method": {"name": "r²SCAN", "program": "dft", "known_error": "On alloys and other crystals with few anions or none in our tests, it missed measured formation enthalpies by 0.05 eV per atom and volumes by 1.5% on average. Its competing phases and elements may have used any of our builds. Put on one zero, their energies agreed within 0.13 meV per atom in nine of ten, but about one magnetic run in fifty ended in another state."}, "notes": ["A learned potential took the relaxation's first steps, and DFT finished it. No distortion of lower symmetry was looked for, except any that an order of spins or orbitals brings, so the crystal may be unstable against one.", "The hull is built from a list of measured and predicted phases of these elements, in the same method. Most of those were relaxed by a learned potential and then loosely by DFT, which in a few left the potential's cell as it was.", "In our tests the cohesive energies of 22 transition metals missed by 0.4 eV per atom on average, and a compound carries its elements' errors in proportion.", "The states at the Fermi level are averaged over about 0.1 eV.", "A label such as Cu1 counts that element's sites, in the structure's order.", "The formation energy is relative to fcc Cu, fcc Ag and hcp Zn.", "Our list of phases has no other structure of this formula, so none was compared."], "structure": {"cell": {"a": 4.256, "b": 5.232, "c": 9.117}, "sites": [["Cu", "2a", 0, 0, 0], ["Cu", "4d", 0, 0.2431, 0.2554], ["Cu", "4e", 0.5, 0.2465, 0.9173], ["Ag", "2b", 0.5, 0, 0.6678], ["Zn", "2a", 0, 0, 0.4948], ["Zn", "2b", 0.5, 0, 0.1671]], "relaxed_in": "r²SCAN", "before_relaxation": {"source": "a calculated one from the Open Quantum Materials Database", "space_group": "Amm2", "cell": {"a": 4.299, "b": 5.318, "c": 9.197}, "sites": [["Cu", "2a", 0, 0, 0], ["Cu", "4d", 0, 0.2428, 0.2556], ["Cu", "4e", 0.5, 0.2471, 0.9184], ["Ag", "2b", 0.5, 0, 0.6695], ["Zn", "2a", 0, 0, 0.4957], ["Zn", "2b", 0.5, 0, 0.1679]]}}, "values": {"formation_energy_eV_per_atom": -0.017, "energy_above_hull_meV_per_atom": 54, "cohesive_energy_eV_per_atom": 3.18, "band_gap_eV": 0.0, "states_at_fermi_level_per_eV_per_atom": 0.25, "unenhanced_sommerfeld_coefficient_mJ_per_K2_per_mol_of_atoms": 0.58, "density_g_per_cm3": 9.1, "volume_Å3_per_atom": 12.69, "magnetic_order": "none", "dimensions_of_bonding": 3, "is_polar": true, "nearest_neighbours_Å": {"Cu–Zn": 2.53, "Cu–Cu": 2.54, "Cu–Ag": 2.62}, "neighbours": {"Cu1": "8 Cu (6 at 2.60 and 2 at 2.65 Å) and 4 Zn at 2.62 Å [anticuboctahedron]", "Cu2": "4 Zn (1 at 2.53, 2 at 2.61 and 1 at 2.73 Å), 6 Cu at 2.54 to 2.69 Å and 2 Ag at 2.64 Å [anticuboctahedron]", "Cu3": "6 Cu at 2.58 to 2.65 Å, 4 Zn (2 at 2.61, 1 at 2.62 and 1 at 2.64 Å) and 2 Ag at 2.62 and 2.64 Å [anticuboctahedron]", "Ag": "8 Cu (2 at 2.62 and 6 at 2.64 Å) and 4 Zn (2 at 2.62 and 2 at 2.65 Å) [anticuboctahedron]", "Zn1": "10 Cu at 2.53 to 2.73 Å and 2 Ag at 2.65 Å [anticuboctahedron]", "Zn2": "10 Cu (4 at 2.61, 4 at 2.62 and 2 at 2.64 Å) and 2 Ag at 2.62 Å [anticuboctahedron]"}, "shortest_distances_of_other_pairs_Å": {"Zn–Zn": 3.67}, "lowest_mixture_of_other_formulas": [{"formula": "Cu3Zn", "space_group": "Pm-3m", "share_of_atoms": 0.789, "formation_energy_eV_per_atom": -0.076, "structure_is_by_analogy": true}, {"formula": "Ag", "share_of_atoms": 0.125}, {"formula": "Cu5Zn8", "space_group": "I-43m", "share_of_atoms": 0.086, "formation_energy_eV_per_atom": -0.126, "structure_is_from": "the Materials Project"}], "energy_above_that_mixture_meV_per_atom": 54}, "notes_on_the_results": {"notes": ["No lower state came from starting with parallel spins."]}, "run_times": {"relaxation_and_ground_state": ["The learned potential PET-MAD, first guess at the structure, which DFT may not use (8 atoms): 12 s on 4 vCPUs (AMD EPYC).", "r²SCAN single point, 5 runs (8 atoms): from 11 s (96 k-points, spin-polarised) to 24 s (864 k-points) on 4 vCPUs (AMD EPYC), summing to 84 s.", "r²SCAN relaxation, 2 runs (8 atoms): 13 s (360 k-points, 5 steps) and 16 s (864 k-points, 6 steps) on 16 vCPUs (AMD EPYC).", "r²SCAN single point with band energies (8 atoms, 504 k-points, bands at 361 k-points): 16 s on 16 vCPUs (AMD EPYC).", "Together these used 18 vCPU-minutes."]}}